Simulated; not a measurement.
{"kind": "the pinning of a ferroelectric domain wall by a point defect", "material": "HfO₂", "phase": "the polar orthorhombic phase (Pca2₁), with its long axis a, its polar and spacer layers of oxygen stacked along b, and its polar axis c. Its non-polar parent is taken as the cubic fluorite", "condition": "a bulk crystal strained across its polar axis, by +1% in both directions, with c relaxed, as in a film", "wall": "180° wall on (010), with the tetragonal pattern kept and the polar layers in register", "domains": "B is A under the operation (−a,b,−c) about a cation's site of the cubic fluorite. The tetragonal pattern is the oxygen columns' alternating shift along a.", "route": "As the wall moves, each oxygen stays within its own tetrahedron of cations.", "defect": "Si in place of Hf, neutral", "site": "at (0, 0, 0) of the non-polar parent's cell", "method": "Plane-wave PAW DFT at 0 K, with no applied field and no zero-point energy, in our DFT code, whose builds are named with the runs below. The main method is r²SCAN+rVV10, on whose forces the structures were relaxed. The periodic cell has 216 sites and two walls, and is 46 Å long. Its vectors are held at the clean cell's, midway through a step. The defect repeats every 7.3 Å along the wall, one to 53 Å², and every energy is for that area. One wall was put at 4 places, 5.1 Å apart. At each, the defect began on its own site, wherever the switching had carried that, and its diffusion wasn't searched. Deep in a domain the defect lies 14.0 Å or more from either wall. Each time DFT relaxed it, the learned potential PET-MAD then relaxed 11 shaken copies, and DFT tried the lowest other forms that it found, and those from the wall's other places, if any. PET-MAD also relaxed up to 8 starts each time with one nearby oxygen moved by about 1 Å. DFT tried up to three low forms from those, and any like forms from the other places, short of a hop, which lowered none of the structures. A wall's stated distance leaves out any slide or lean of under a fifth of a step. At its lowest place, the host's moves and any empty site count from a clean cell whose wall lies only about there, which can shift them by 0.1 Å or more. A climbing elastic band joins each place to the next. It began on the clean wall's path, and on another too where PET-MAD found a lower one from other orders of the moving rows. The values in r²SCAN, PBEsol, LDA and HSE06 are single points on the main method's structures, stretched to each one's own lattice, which tend to agree better than separate relaxations would. At this wall the LDA can favour the form halfway through a step, where it usually has no point. So its barriers, which count from a band's ends, can lie far under its highest climbs, as they did by 21 to 69% in three alloys that are rich in Zr. Our DFT code's energies are on a shifted 2×2×1 k-mesh, at a cutoff of 540 eV (510 in HSE06). Its search for lower electronic states was on for each of those points, which were closed shells, without spin.", "numerical_checks": "For 55 cases in AlN, GaN and ZnO, a cell of 1.5 or 2 times the area, with longer columns, changed 54 bindings by 0.012 eV on average (7% of their mean size, and 0.15 eV at most, though some under 0.04 eV rose by half or more), and one by 0.22 eV, or 46% (GaN's N vacancy with a charge of +3, which took another form in the wider cell). But the barrier through the defect, less the clean wall's, fell in 46 of the 47 that have one, on average by about 100% of its mean size, and in nine enough to change its sign. For three defects in PbTiO₃, at 2.25 times the area, those two changes were 27% and 87%. For six at HfO₂'s Pbca wall, at twice the area, they were 7% and 104%, and for a charged vacancy the second changed sign. At another of HfO₂'s (010) walls three bindings fell by 8 to 38%, most for a charged vacancy that had held the wall partway through a step. So barriers, and such bindings, hold only for the cell that is named. Other walls of fluorites, and the niobates, hadn't been compared so. In 16 cases VASP's bindings on the same structures differed by 4% on average. Three times as many shaken copies changed none of 15 defects in AlN, HfO₂ and PbTiO₃ by over 1 meV, but shakes can miss a lower form altogether. Only fluorites can have had such starts, and the method says if they did. ", "series": ["The 180° wall on (010), with the tetragonal pattern kept and the polar layers in register, moving so that each oxygen stays within its own tetrahedron of cations, in HfO₂, a bulk crystal strained across its polar axis, by +1% in both directions, with c relaxed, as in a film, with a defect at (0, 0, 0) of the non-polar parent's cell, in a supercell of 216 sites, changing the defect", "The 180° wall on (010), with the tetragonal pattern kept and the polar layers in register, moving so that each oxygen stays within its own tetrahedron of cations, in HfO₂, with Si in place of Hf, neutral, at (0, 0, 0) of the non-polar parent's cell, changing the biaxial strain"], "lab_check": "No measured wall energy, barrier or binding energy was found for HfO₂ or ZrO₂, so these values are unchecked. Of the first twelve 180° walls calculated in Hf₀.₅Zr₀.₅O₂, the main method's lowest is the one that is locally Pbca, which is the one that has been imaged (PMC8814215). That is a weak test, since earlier calculations agree. A preprint's line scans find more La at two of HfO₂'s walls than in the domains (arXiv:2603.15041), and our mark, set beforehand, was that La paired with a vacancy binds by over 0.05 eV at more than half of the walls. It does so at four of the six that were calculated, one of them by only 0.07 eV, and the other two give no binding, since the vacancy hops. That too is weak, as it tests only a sign, and our rule for telling a hop was settled after those runs.", "doubts": ["Some of these results are doubtful; see the notes after them."], "frame": "The wall lies in the xy plane, with the domain A above it and B below, and a step moves it upwards, so that B grows. From the non-polar parent, A's cations are shifted against its anions towards +x, and B's towards −x, and at a 90° wall both towards +z as well. A row is a line of atoms along x.", "meanings": "The binding energy is how far the lowest of the wall's places lies below the defect deep in the domain that it prefers. It's about zero or negative for a defect that repels the wall. The highest climb is the largest rise from any place to a later one as the wall passes, where steps beyond those calculated are taken to have the clean barrier.", "binding_energy_eV": {"r²SCAN+rVV10": 0.905, "r²SCAN": 0.88, "PBEsol": 0.781, "LDA": 0.818, "HSE06": 0.865}, "energy_deep_in_B_less_that_deep_in_A_eV": {"r²SCAN+rVV10": 0.0, "r²SCAN": -0.001, "PBEsol": 0.0, "LDA": 0.001, "HSE06": -0.001}, "clean_wall's_barrier_eV": {"r²SCAN+rVV10": 0.315, "r²SCAN": 0.33, "PBEsol": 0.288, "LDA": 0.255, "HSE06": 0.318}, "highest_climb_to_pass_the_defect_upwards_and_downwards_eV": {"r²SCAN+rVV10": [1.22, 1.22], "r²SCAN": [1.21, 1.211], "PBEsol": [1.07, 1.069], "LDA": [1.074, 1.073], "HSE06": [1.183, 1.183]}, "agreement": "The methods agree on the sign of the defect's binding energy to the wall, and span 14% of the largest value. The methods agree on the sign of the highest climb to pass the defect, in the harder direction, less the clean wall's barrier, and span 14% of the largest value.", "as_the_wall_passes": {"states": ["defect deep in A", "wall 8.9 Å below the defect", "top of band 1", "wall 2.2 Å below the defect", "top of band 2", "wall 1.7 Å above the defect", "defect deep in B"], "energies_eV": {"r²SCAN+rVV10": [0.0, -0.024, 0.014, -0.905, -0.653, -0.75, 0.0], "r²SCAN": [0.0, -0.023, -0.003, -0.88, -0.663, -0.713, -0.001], "PBEsol": [0.0, -0.019, 0.061, -0.766, -0.575, -0.781, 0.0], "LDA": [0.0, -0.019, 0.077, -0.815, -0.569, -0.818, 0.001], "HSE06": [0.0, -0.021, 0.002, -0.865, -0.653, -0.711, -0.001]}}, "in_r²SCAN+rVV10": {"clean_wall_energy_mJ_per_m2": 370, "single_domain": {"lattice_Å": {"a": 5.284, "b": 5.068, "c": 5.013}, "tensile_stress_GPa": {"a": 4.7, "b": 4.8, "c": 0.0}, "change_of_polarisation_as_the_wall_passes_by_Berry_phases_µC_per_cm2": 101.3}, "deep_in_A": {"Si in place of Hf": {"distances_to_the_nearest_counter_ions_Å": [1.72, 1.77, 1.78, 1.78, 1.92, 2.34, 2.95, 3.23], "Bader_charge": 3.29}, "furthest_move_of_a_host_atom": "O, by 0.63 Å"}, "deep_in_B": {"Si in place of Hf": {"distances_to_the_nearest_counter_ions_Å": [1.72, 1.77, 1.78, 1.78, 1.92, 2.35, 2.95, 3.23], "Bader_charge": 3.29}, "furthest_move_of_a_host_atom": "O, by 0.63 Å"}, "at_the_lowest_of_the_wall's_places": {"Si in place of Hf": {"distances_to_the_nearest_counter_ions_Å": [1.67, 1.69, 1.69, 1.69, 2.65, 2.69, 2.71, 2.72], "Bader_charge": 3.3}, "furthest_move_of_a_host_atom": "O, by 0.56 Å"}}, "from_the_last_filled_level_to_the_first_empty_one_on_the_k-mesh_deep_in_A_deep_in_B_and_at_the_lowest_place_eV": {"r²SCAN+rVV10": [4.76, 4.75, 4.97], "HSE06": [5.9, 5.89, 6.11], "with_the_walls_and_no_defect": {"r²SCAN+rVV10": 4.83, "HSE06": 5.97}}, "structure_in_r²SCAN+rVV10": {"about": "The atoms within 3.9 Å of the defect at the lowest of the wall's places, in Å from it.", "atoms": ["Si 0.000 0.000 0.000", "O 0.905 -0.845 -1.118", "O -1.124 0.900 -0.881", "O 1.110 0.892 0.908", "O -0.968 -0.895 1.062", "O 1.465 -1.678 1.430", "O 1.375 1.694 -1.578", "O -1.521 -1.726 -1.431", "O -1.341 1.666 1.683", "Hf 2.395 -0.034 2.458", "Hf 2.399 0.028 -2.503", "Hf -2.419 -0.029 2.494", "Hf -2.445 -0.023 -2.488", "Hf -0.050 -2.449 2.510", "Hf -2.424 2.529 0.178", "Hf 2.430 2.530 -0.068", "O 0.680 -0.574 3.505", "Hf -0.059 -2.667 -2.467", "Hf -0.072 2.774 -2.481", "Hf -2.583 -2.754 -0.068", "Hf 2.589 -2.755 0.178"]}, "notes_on_the_results": {"doubts": ["From 2 of its places all or part of the flat wall leant or moved, as it relaxed or in the search for lower forms.", "At its lowest place the wall is partway through a step. Holding it there costs more for a larger area, so the binding depends on the defects' spacing."]}, "run_times": ["r²SCAN+rVV10 relaxation of the unit cell in our DFT code, with starts or steps proposed by the learned potential PET-MAD, and its Berry phases, 2 runs (12 atoms): 72 to 73 s each on 8 vCPUs (AMD EPYC).", "r²SCAN+rVV10 relaxations and elastic bands of a clean wall in our DFT code, with starts or steps proposed by the learned potential PET-MAD and a rough term for long-range fields (108 atoms): 2,354 s on 16 vCPUs (AMD EPYC).", "r²SCAN+rVV10 single points in our DFT code, with a search for lower electronic states, 3 runs (108 to 216 atoms): 1,049 to 4,318 s each on 16 vCPUs (AMD EPYC 9755, Intel Xeon).", "r²SCAN+rVV10 relaxations and elastic bands of the clean wall in the defect's cell, in our DFT code, with starts or steps proposed by the learned potential PET-MAD (216 atoms): 4,756 s on 32 vCPUs (AMD EPYC).", "r²SCAN+rVV10 relaxations of the defect with the wall at one place, in our DFT code, with starts or steps proposed by the learned potential PET-MAD, 6 runs (216 atoms): 423 to 2,431 s each on 16 vCPUs (AMD EPYC, Intel Xeon).", "r²SCAN+rVV10 relaxations in our DFT code, where the defect's forms at the wall's places differed, from each other's (216 atoms): 3,450 s on 16 vCPUs (AMD EPYC).", "a search by the learned potential PET-MAD for forms of the defect with one anion moved far, and r²SCAN+rVV10 relaxations in our DFT code of any low ones, 6 runs: 93 to 204 s each on 16 vCPUs (AMD EPYC, Intel Xeon).", "r²SCAN+rVV10 elastic bands of one step of the wall, in our DFT code, with starts or steps proposed by the learned potential PET-MAD, 2 runs (216 atoms): 3,400 to 8,433 s each on 16 vCPUs (Intel Xeon).", "r²SCAN relaxation of the unit cell in our DFT code, with starts or steps proposed by the learned potential PET-MAD, and its Berry phases, 2 runs (12 atoms): 61 to 86 s each on 8 vCPUs (AMD EPYC).", "r²SCAN single points in our DFT code, with a search for lower electronic states, 2 runs (216 atoms): 2,198 to 3,501 s each on 16 vCPUs (AMD EPYC 9755, Intel Xeon).", "PBEsol relaxation of the unit cell in our DFT code, with starts or steps proposed by the learned potential PET-MAD, and its Berry phases, 2 runs (12 atoms): 63 to 69 s each on 8 vCPUs (AMD EPYC).", "PBEsol single points in our DFT code, with a search for lower electronic states, 2 runs (216 atoms): 446 to 688 s each on 16 vCPUs (AMD EPYC, Intel Xeon 6975P-C).", "LDA relaxation of the unit cell in our DFT code, with starts or steps proposed by the learned potential PET-MAD, and its Berry phases, 2 runs (12 atoms): 55 to 124 s each on 8 vCPUs (AMD EPYC).", "LDA single points in our DFT code, with a search for lower electronic states, 2 runs (216 atoms): 592 to 653 s each on 16 vCPUs (Intel Xeon, Intel Xeon 6975P-C).", "HSE06 relaxation of the unit cell in our DFT code, with starts or steps proposed by the learned potential PET-MAD, 2 runs (12 atoms): 63 to 126 s each on 8 vCPUs (AMD EPYC).", "HSE06 single points in our DFT code, with a search for lower electronic states, 2 runs (216 atoms): 176 to 249 s each on one H100."]}